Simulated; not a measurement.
{"formula": "VRhGa2", "space_group": "P4/mmm", "property": "electric field gradients and quadrupole couplings", "method": {"name": "r²SCAN", "program": "dft", "known_error": "In our tests on 74 crystals, none a known magnet or with a U, 83 quadrupole couplings lay typically 10% from the measured ones, but small ones can be far off, and in four salts with nearly degenerate d orbitals Fe's Mössbauer splittings were mostly 1.6 to 3 times too large."}, "notes": ["The gradients are for atoms at rest. Vzz is the tensor's principal value of largest size. A coupling is the size of eQVzz/h, for the isotope's tabulated quadrupole moment Q (Stone, IAEA, INDC(NDS)-0833, 2021).", "The gradients are those of the magnetic state, whose order, uneven filling of the orbitals or slight distortion can give a site a gradient or an asymmetry that the structure's symmetry forbids. Where it makes a site's atoms differ, the largest is given. An NQR line leaves out the hyperfine field of that order, which would split it."], "caution": "Some of these results are doubtful; see the notes after them.", "structure": {"cell": {"a": 2.957, "c": 6.46}, "sites": [["V", "1a", 0, 0, 0], ["Rh", "1b", 0, 0, 0.5], ["Ga", "2h", 0.5, 0.5, 0.2646]], "relaxed_in": "r²SCAN", "starting_structure": "a calculated one from the Alexandria database"}, "values": {"sites": {"V": {"Vzz_1e21_V_per_m2": 1.69, "asymmetry": 0.0, "isotope": "51V", "quadrupole_coupling_size_MHz": 2.12, "highest_NQR_line_MHz": 0.454}, "Rh": {"Vzz_1e21_V_per_m2": 3.12, "asymmetry": 0.0}, "Ga": {"Vzz_1e21_V_per_m2": -2.22, "asymmetry": 0.0, "Vzz_axis": "along c", "isotope": "69Ga", "quadrupole_coupling_size_MHz": 9.19, "highest_NQR_line_MHz": 4.6}}}, "ground_state": {"method": "r²SCAN", "program": "dft", "energy_above_hull_meV_per_atom": 75, "magnetic_order": "antiferromagnetic"}, "notes_on_the_results": {"notes": ["By Löwdin's projections, Ga's p orbital along the axis of Vzz holds 0.81 electrons, and the two across it 0.75 each on average. These counts move charge from anions to cations, so they compare only between sites with like neighbours, and to about 0.03 electron. In our tests an imbalance of under 0.2 electron followed the gradient poorly.", "At V and Rh, a coarser mesh of k-points may change the gradient by up to a quarter, or by 0.04 × 10²¹ V/m² where it is small.", "The remaining notes are on the crystal's structure and ground state.", "Only some starts reach its moments, and DFT often gives such a metal moments that the real one lacks, so this one's may not be real."]}, "run_times": {"this_property": ["r²SCAN single point with electric field gradients, 2 runs (8 atoms, spin-polarised): 26 s (1,728 k-points) and 59 s (4,000 k-points) on 16 vCPUs (Intel Xeon).", "r²SCAN single point (8 atoms, 800 k-points, spin-polarised): 1.8 min on 4 vCPUs (Intel Xeon).", "Together these used 30 vCPU-minutes."]}}